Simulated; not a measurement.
{"formula": "MgRh2Al", "space_group": "P4/mmm", "property": "relaxed structure and formation energy", "method": {"name": "r²SCAN", "program": "dft", "known_error": "On alloys and other crystals with few anions or none in our tests, it missed measured formation enthalpies by 0.05 eV per atom and volumes by 1.5% on average. Its competing phases and elements may have used any of our builds. Put on one zero, their energies agreed within 0.13 meV per atom in nine of ten, but about one magnetic run in fifty ended in another state."}, "notes": ["A learned potential took the relaxation's first steps, and DFT finished it. No distortion of lower symmetry was looked for, except any that an order of spins or orbitals brings, so the crystal may be unstable against one.", "The hull is built from a list of measured and predicted phases of these elements, in the same method. Most of those were relaxed by a learned potential and then loosely by DFT, which in a few left the potential's cell as it was.", "In our tests the cohesive energies of 22 transition metals missed by 0.4 eV per atom on average, and a compound carries its elements' errors in proportion.", "The states at the Fermi level are averaged over about 0.1 eV.", "The formation energy is relative to hcp Mg, fcc Rh and fcc Al."], "values": {"formation_energy_eV_per_atom": -0.878, "energy_above_hull_meV_per_atom": 15, "cohesive_energy_eV_per_atom": 4.92, "band_gap_eV": 0.0, "states_at_fermi_level_per_eV_per_atom": 0.29, "unenhanced_sommerfeld_coefficient_mJ_per_K2_per_mol_of_atoms": 0.69, "density_g_per_cm3": 7.74, "volume_Å3_per_atom": 13.79, "magnetic_order": "none", "dimensions_of_bonding": 3, "is_polar": false, "nearest_neighbours_Å": {"Mg–Rh": 2.62, "Rh–Al": 2.62}, "neighbours": {"Mg": "8 Rh at 2.62 Å, 2 Mg at 3.02 Å and 4 Al at 3.02 Å", "Rh": "4 Mg at 2.62 Å, 4 Al at 2.62 Å and 6 Rh at 3.02 Å", "Al": "8 Rh at 2.62 Å, 2 Al at 3.02 Å and 4 Mg at 3.02 Å"}, "lowest_mixture_of_other_formulas": [{"formula": "Mg2Rh3Al", "space_group": "Cmmm", "share_of_atoms": 0.5, "formation_energy_eV_per_atom": -0.749, "structure_is_from": "Alexandria"}, {"formula": "MgRh3Al2", "space_group": "P-3m1", "share_of_atoms": 0.5, "formation_energy_eV_per_atom": -1.011, "structure_is_by_analogy": true}], "energy_above_that_mixture_meV_per_atom": 2}, "structure": {"cell": {"a": 4.275, "c": 3.02}, "sites": [["Mg", "1a", 0, 0, 0], ["Rh", "2e", 0, 0.5, 0.5], ["Al", "1c", 0.5, 0.5, 0]], "relaxed_in": "r²SCAN", "before_relaxation": {"source": "a calculated one from the Open Quantum Materials Database", "space_group": "P4/mmm", "cell": {"a": 4.315, "c": 3.048}, "sites": [["Mg", "1a", 0, 0, 0], ["Rh", "2e", 0, 0.5, 0.5], ["Al", "1c", 0.5, 0.5, 0]]}}, "notes_on_the_results": {"notes": ["The crystal lies 15 meV per atom above another structure of this formula, one from OQMD in space group P4/mmm too but with its atoms arranged differently. That structure has a formation energy of −0.893 eV per atom and 13.9 Å³ per atom, and is listed with 4 atoms in its primitive cell. On its own mesh of k-points, that structure's gap is zero in r²SCAN.", "No lower state came from starting with parallel spins."]}, "run_times": {"relaxation_and_ground_state": ["The learned potential PET-MAD, first guess at the structure, which DFT may not use (4 atoms): 17 s on 4 vCPUs (Intel Xeon).", "r²SCAN single point, 4 runs (4 atoms): from 6 s (160 k-points, spin-polarised) to 10 s (512 k-points, spin-polarised, light settings) on 4 vCPUs (Intel Xeon), summing to 32 s.", "r²SCAN relaxation (4 atoms, 648 k-points, 4 steps): 9 s on 4 vCPUs (Intel Xeon).", "r²SCAN relaxation (4 atoms, 3,630 k-points, 5 steps): 16 s on 16 vCPUs (Intel Xeon).", "r²SCAN single point with band energies (4 atoms, 784 k-points, bands at 354 k-points): 11 s on 4 vCPUs (Intel Xeon).", "Together these used 8.9 vCPU-minutes."]}}